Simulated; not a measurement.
{"formula": "ZrPtGe", "space_group": "Pnma", "property": "surface energy and work function", "of": {"face": "(0 0 1)", "termination": "Pt, with Ge at 0.44 Å beneath it as cut"}, "method": {"name": "r²SCAN on a slab", "program": "dft", "known_error": "In our r²SCAN tests, work functions were 0.2 eV too low on average and up to 0.7 (37 faces of 16 crystals), and five elements' mean surface energies within 21% of measurement; compounds' are untested."}, "notes": ["The surface stress is rough: in our test on one face of a metal, it went from 0.8 to 1.9 N/m with the mesh and the thickness.", "The slab is bare and stoichiometric. A learned potential (PET-OMat) chose its cut and starting positions, from which r²SCAN relaxed it. A reconstruction may have been missed, and no other thickness was tried.", "The values leave out spin–orbit coupling.", "The remaining notes are on the crystal's structure and ground state.", "A real form can lie above another if it is made at high pressure or temperature. DFT can also misrank two forms, as r²SCAN puts rutile above anatase, and hcp Co above bcc."], "values": {"surface_energy_J_per_m2": 1.94, "work_function_eV": 4.46, "tensile_surface_stress_averaged_over_directions_N_per_m": 2.4, "outer_atoms_move_out_from_slab_middle_A": {"Pt": -0.26}}, "structure": {"cell": {"a": 6.694, "b": 3.987, "c": 7.699}, "sites": [["Zr", "4c", 0.0271, 0.25, 0.1831], ["Pt", "4c", 0.1443, 0.25, 0.5642], ["Ge", "4c", 0.2543, 0.25, 0.8791]], "relaxed_in": "r²SCAN", "starting_structure": "a measured one from the Crystallography Open Database", "slab": {"atoms": 24, "thickness_A": 15.4, "surface_cell": {"a": 3.99, "b": 6.69, "gamma": 90.0}}}, "ground_state": {"method": "r²SCAN", "program": "dft", "energy_above_hull_meV_per_atom": 58, "magnetic_order": "none"}, "notes_on_the_results": {"notes": ["The cut breaks 15.0 Pt–Ge (2.54 Å), 15.0 Zr–Pt (3.04 to 3.19 Å), 7.5 Pt–Pt (2.95 Å), 7.5 Zr–Ge (2.79 Å) and 7.5 Zr–Zr (3.47 Å) bonds per nm², for the two new faces together.", "The remaining notes are on the crystal's structure and ground state.", "The crystal lies 58 meV per atom above another structure of this formula, one built by analogy with a form of TiPtGe, in space group F-43m."]}, "run_times": {"this_property": ["The learned potential PET-OMat, first guess at the structure, which DFT may not use (12 atoms): 9 s on 4 vCPUs (AMD EPYC).", "The learned potential PET-OMat, screening and relaxations of candidate slabs, 3 runs (at most 112 atoms): from 43 s (1 face) to 3.0 min (13 faces) on 16 vCPUs (AMD EPYC), summing to 4.5 min.", "r²SCAN relaxation in a fixed cell, 3 runs (cell with vacuum): from 23 s (24 atoms, 50 k-points, 7 steps) to 3.0 min (60 atoms, 20 k-points, 5 steps) on 16 vCPUs, summing to 3.9 min.", "r²SCAN single point (60 atoms, 48 k-points, cell with vacuum): 6 s on one H100 GPU.", "r²SCAN single point, 3 runs: from 92 s (12 atoms, 1,120 k-points) to 3.4 min (24 atoms, 112 k-points, cell with vacuum) on 4 vCPUs (Intel Xeon), summing to 7.3 min.", "r²SCAN single point, 2 runs: 18 s (12 atoms, 1,134 k-points) and 31 s (24 atoms, 126 k-points, cell with vacuum) on 16 vCPUs (AMD EPYC).", "Together these used 2.9 vCPU-hours and 6 s of an H100.", "These runs were for 3 cuts of its faces together."]}}